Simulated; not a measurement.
{"formula": "CaFe4Ge6", "space_group": "I-42m", "property": "relaxed structure and formation energy", "method": {"name": "r²SCAN", "program": "dft", "known_error": "On magnetic metals in our tests, it missed measured formation enthalpies by 0.08 eV per atom and volumes by 2% on average. Its competing phases and elements may have used any of our builds. Put on one zero, their energies agreed within 0.13 meV per atom in nine of ten, but about one magnetic run in fifty ended in another state."}, "notes": ["A learned potential took the relaxation's first steps, and DFT finished it. No distortion of lower symmetry was looked for, except any that an order of spins or orbitals brings, so the crystal may be unstable against one.", "The hull is built from a list of measured and predicted phases of these elements, in the same method. Most of those were relaxed by a learned potential and then loosely by DFT, which in a few left the potential's cell as it was.", "In our tests the cohesive energies of 22 transition metals missed by 0.4 eV per atom on average, and a compound carries its elements' errors in proportion.", "The states at the Fermi level are averaged over about 0.1 eV.", "A label such as Ge1 counts that element's sites, in the structure's order.", "The formation energy is relative to fcc Ca, ferromagnetic bcc Fe and diamond Ge.", "Our list of phases has no other structure of this formula, so none was compared.", "r²SCAN puts the magnetic metals Cr, Fe and Co too low in energy beside many of their compounds, so one that has been made can seem unstable, most of all where that element is among its competing phases. In our tests, the formation energies of CoSb, Co₂P, Zr₂Co, HfCo₂, FeGe, FeSi and Cr₃Si lay about 0.1 to 0.2 eV per atom above measured ones, but those of Pt's alloys with Cr or Fe (CrPt₃, FePt, FePt₃ and Fe₃Pt) lay about as far below.", "r²SCAN can give a metal moments that are too large, or that the real one lacks, and can choose the wrong order."], "caution": "Some of these results are doubtful; see the notes after them.", "structure": {"cell": {"a": 6.289, "c": 8.77}, "sites": [["Ca", "2a", 0, 0, 0], ["Fe", "8i", 0.1581, 0.1581, 0.4156], ["Ge", "4c", 0, 0.5, 0], ["Ge", "8i", 0.1866, 0.1866, 0.703]], "relaxed_in": "r²SCAN", "before_relaxation": {"source": "a calculated one from the Open Quantum Materials Database", "space_group": "I-42m", "cell": {"a": 6.27, "c": 8.78}, "sites": [["Ca", "2a", 0, 0, 0], ["Fe", "8i", 0.1597, 0.1597, 0.4161], ["Ge", "4c", 0, 0.5, 0], ["Ge", "8i", 0.1835, 0.1835, 0.7063]]}}, "values": {"formation_energy_eV_per_atom": -0.057, "energy_above_hull_meV_per_atom": 132, "cohesive_energy_eV_per_atom": 4.06, "band_gap_eV": 0.0, "states_at_fermi_level_per_eV_per_atom": 0.4, "unenhanced_sommerfeld_coefficient_mJ_per_K2_per_mol_of_atoms": 0.94, "density_g_per_cm3": 6.7, "volume_Å3_per_atom": 15.77, "magnetic_order": "antiferromagnetic", "kind_of_order_is_decided_in_this_method": true, "net_moment_μB_per_formula_unit": 0.0, "dimensions_of_bonding": 3, "is_polar": false, "nearest_neighbours_Å": {"Fe–Ge": 2.32, "Ca–Ge": 3.09}, "neighbours": {"Ca": "12 Ge (4 at 3.09, 4 at 3.14 and 4 at 3.31 Å) and 4 Fe at 3.13 Å", "Fe": "6 Ge at 2.32 to 2.53 Å, 3 Fe (2 at 2.48 and 1 at 2.81 Å) and 1 Ca at 3.13 Å", "Ge1": "4 Fe at 2.48 Å, 4 Ge at 2.90 Å and 2 Ca at 3.14 Å", "Ge2": "4 Fe (1 at 2.32, 2 at 2.41 and 1 at 2.53 Å), 7 Ge (2 at 2.90, 1 at 3.32 and 4 at 3.35 Å) and 2 Ca at 3.09 and 3.31 Å"}, "lowest_mixture_of_other_formulas": [{"formula": "Fe3Ge", "space_group": "Pm-3m", "share_of_atoms": 0.485, "formation_energy_eV_per_atom": -0.075, "structure_is_from": "the Materials Project"}, {"formula": "CaGe2", "space_group": "R-3m", "share_of_atoms": 0.273, "formation_energy_eV_per_atom": -0.56, "structure_is_from": "the Materials Project"}, {"formula": "Ge", "share_of_atoms": 0.242}], "energy_above_that_mixture_meV_per_atom": 132}, "notes_on_the_results": {"notes": ["The relaxed crystal is itself among the listed phases, one from OQMD.", "In its magnetic order, a distortion shifts atoms by up to 0.05 Å, which is averaged out in the structure that is given."]}, "run_times": {"relaxation_and_ground_state": ["The learned potential PET-OMat, first guess at the structure, which DFT may not use (11 atoms): 8 s on 4 vCPUs (Intel Xeon).", "r²SCAN single point, 7 runs (11 atoms): from 15 s (7×7×7 k-mesh, light settings) to 36 s (384 k-points, spin-polarised, light settings) on 4 vCPUs (AMD EPYC), summing to 3.2 min.", "r²SCAN single point, 17 runs (spin-polarised): from 13 s (22 atoms, 108 k-points, light settings) to 66 s (22 atoms, 256 k-points) on 16 vCPUs (AMD EPYC), summing to 8.0 min.", "r²SCAN relaxation, 8 runs (spin-polarised): from 17 s (11 atoms, 6×6×6 k-mesh, 5 steps) to 72 s (11 atoms, 6×6×6 k-mesh, 17 steps) on 16 vCPUs (AMD EPYC), summing to 5.2 min.", "r²SCAN single point (22 atoms, 192 k-points, spin-polarised, light settings): 5.2 min on 16 vCPUs (AMD EPYC).", "r²SCAN single point (11 atoms, 75 k-points, spin-polarised): 3.9 min on 4 vCPUs (AMD EPYC).", "r²SCAN single point with band energies (22 atoms, 256 k-points, bands at 139 k-points, spin-polarised): 2.2 min on 16 vCPUs (AMD EPYC).", "Together these used 6.0 vCPU-hours."]}}